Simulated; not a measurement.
{"material": "amorphous SiO₂/largely crystalline HfO₂ with an oxide layer of 75% P and 25% Dy", "family": "dipole layers between amorphous silica and largely crystalline hafnia", "design": {"dopant": "Dy", "codopant": "P", "share": 75}, "added_cations_1e14_per_cm2": {"Dy": 1.81, "P": 5.44}, "method": "Learned potentials made this structure. NEP89 quenched the two films, and PET-MAD relaxed them, and then, with every mass set to 25 u, melted the middle of the stack at 5000 K, held it at 3200 K for 4.5 ps, cooled it to 1400 K in 9 ps and then to 100 K, and relaxed it. r²SCAN in our DFT code at 500 eV (PAW, Γ point, dipole correction) then relaxed it for up to 12 steps, towards 0.12 eV/Å. Atoms tagged 0 stayed where the potentials put them, and those tagged 2 moved as one body. The undoped stacks' and crystalline oxides' values were calculated beforehand in our DFT code, with the same PAW files. A threshold shift is the vacuum step of a blank, which is the same stack with a layer of HfO₂, less this stack's. The learned potential is poor for open 4f shells, so it melted Y in place of Dy, and only the DFT relaxation tells the two apart. There Dy is trivalent, with its 4f electrons held in the core, so their levels are left out of the gap. In trials with P alone, no chain of bonds joined the silica to the hafnia in 3 of 16 cells. The shift of such a cell is that of two separate faces with the oxide between them, and not of a bonded gate stack.", "check_against_measurements": "This method missed its check: for six elements, differences between mean shifts were 0.32 V off, where 0.25 was allowed and predicting no change gives 0.44. That supports a large change's direction, and not its size. The other quantities are unchecked. Measured with Dy alone, in other stacks: about −0.25 V from a 1 nm cap, of which an unknown share reached the interface (Van Elshocht et al., Journal of Vacuum Science and Technology B 27, 209, 2009). No measured shift was compared for P.", "limits": "There is no silicon channel, gate metal or fixed charge, and the layer was put at the interface by hand. The potentials have no explicit long-range electrostatics. PET-MAD's energies favour large dipoles more than r²SCAN's do, so it probably exaggerates differences between layers. The slab's free faces can set its gap. The melt's height is fixed by an assumed volume for each oxide, which the added thickness mostly repeats.", "note": "This is one small glass. Its step scatters from glass to glass by 0.6 to 1.2 V, depending on the layer, so only the mean of many is a prediction. A state's shares are as our DFT code divides it among the atoms, and another division would give other shares.", "caution": "Some of these results are doubtful; see the notes after them.", "zero_of_the_shifts": "The blank only adds HfO₂ to HfO₂, which should shift nothing, yet its vacuum step lies 0.26 ± 0.05 V from that of the stack with no layer, for an unknown cause. So the zero of these shifts is unsure by about that much, and those from the blank were mostly more negative than the measured ones.", "threshold_shift_of_all_cells_V": {"mean": -0.463, "standard_error": 0.103, "cells": 126, "mean_from_the_stack_with_no_layer": -0.189}, "r2SCAN": {"vacuum_step_hafnia_less_silica_eV": -0.866, "slab_gap_eV": 4.137, "highest_filled_state_shares": {"Si": 0.0, "O": 0.95, "Hf": 0.05, "Dy": 0.0, "P": 0.0}, "lowest_empty_state_shares": {"Si": 0.42, "O": 0.56, "Hf": 0.0, "Dy": 0.02, "P": 0.0}, "threshold_shift_V": -0.828, "largest_force_left_eV_per_angstrom": 0.092, "dopants": {"Dy": {"effective_coordination_number": 4.55, "oxygen_bond_angstrom": 2.207, "share_of_its_oxygens_on_Si": 0.62, "share_of_its_oxygens_on_Hf": 0.0}, "P": {"effective_coordination_number": 3.87, "oxygen_bond_angstrom": 1.531, "share_of_its_oxygens_on_Si": 0.19, "share_of_its_oxygens_on_Hf": 0.43}}, "Si_O_Si_bridges": 43, "oxygens_on_one_Si": 10, "O_O_bonds": 0}, "structure_from_the_learned_potentials": {"cell_angstrom": [10.5, 10.5, 30.0], "elements": "Si O O O O O Si O O O O O Si Si O Si O O O Si O O O Si O Si Si Si O O Si Si O Si Si Si O O O Si Si O Si O O Si O O O O O Si O Si O O O O Si O Si O Si O O O O O O O O O O O O O O O Hf Hf O O O O O Hf Hf Hf Hf O O O O O O O Hf O Hf Hf O Hf O Hf Hf O O O O O Hf O O O O O O Hf O O O Hf O O Hf Hf O Hf O O Hf O Hf Hf O Hf O O O O O O Hf Hf O O O O Dy O P O O O O O O O O O P P O P O P O Dy O P", "tags": "11011111001111111000010010000111011000100000100000101010101000101110011111122212122121211121221121222221222111211212211212111112221221221112221111111111111111111111111111", "positions_angstrom": [[10.375, 4.749, 12.418], [3.634, 5.293, 12.716], [5.498, 1.942, 7.724], [4.875, 9.378, 11.493], [6.97, 1.215, 13.239], [3.369, 8.551, 9.474], [2.621, 7.12, 9.241], [4.542, 6.93, 14.666], [8.62, 5.064, 6.624], [3.021, 6.167, 7.93], [5.766, 4.769, 14.292], [6.727, 4.553, 11.357], [4.527, 9.598, 9.863], [7.375, 0.947, 11.716], [0.244, 9.991, 11.16], [5.694, 7.966, 15.114], [6.91, 7.206, 11.535], [2.45, 4.68, 5.721], [6.457, 4.384, 7.953], [3.416, 8.642, 6.185], [3.221, 0.674, 7.364], [7.975, 5.891, 9.32], [1.993, 8.897, 6.981], [6.089, 3.212, 6.901], [7.189, 7.387, 15.574], [8.752, 9.887, 7.246], [2.376, 6.126, 6.415], [6.188, 8.374, 7.736], [5.011, 3.895, 5.898], [4.174, 0.722, 9.6], [2.91, 4.851, 11.357], [5.536, 3.338, 11.259], [9.232, 0.253, 5.946], [7.754, 5.854, 10.948], [1.477, 4.381, 14.908], [0.744, 7.982, 7.507], [3.233, 3.182, 7.716], [9.786, 8.64, 7.418], [1.063, 7.528, 9.026], [7.53, 5.58, 7.74], [8.826, 3.444, 6.525], [0.48, 1.343, 7.564], [0.002, 1.269, 6.004], [3.533, 9.895, 5.154], [2.891, 6.208, 10.5], [3.462, 3.5, 6.117], [7.404, 2.807, 6.054], [4.726, 8.61, 7.118], [8.807, 0.345, 8.565], [3.287, 2.171, 5.21], [6.027, 8.807, 13.661], [3.953, 1.818, 8.265], [1.303, 4.413, 11.503], [2.821, 0.724, 5.757], [4.087, 3.848, 10.581], [9.991, 2.781, 5.597], [6.482, 2.0, 10.76], [9.069, 2.975, 8.067], [6.34, 8.663, 12.026], [6.768, 6.92, 7.318], [9.789, 1.638, 8.624], [0.836, 6.633, 6.577], [4.301, 5.374, 14.206], [7.237, 9.408, 7.072], [5.049, 2.793, 12.677], [0.13, 1.811, 10.034], [9.319, 3.661, 12.919], [3.229, 7.18, 5.504], [1.272, 0.677, 5.243], [9.266, 5.778, 11.61], [7.327, 9.836, 11.493], [5.918, 8.935, 9.245], [1.26, 3.536, 18.994], [0.74, 5.23, 21.175], [7.689, 7.945, 17.949], [10.05, 5.412, 24.796], [1.993, 5.418, 24.836], [7.561, 3.67, 23.028], [2.4, 1.864, 18.951], [0.845, 0.162, 24.416], [9.063, 1.93, 21.182], [10.087, 3.661, 22.839], [1.994, 8.911, 24.836], [6.43, 3.837, 18.928], [4.794, 5.424, 24.777], [0.095, 10.154, 20.764], [3.425, 8.916, 23.301], [0.185, 3.376, 20.78], [1.722, 6.708, 20.362], [5.006, 8.876, 16.269], [4.796, 1.923, 24.779], [3.896, 8.983, 21.312], [10.087, 7.164, 22.84], [4.836, 7.168, 22.819], [1.085, 1.427, 20.511], [3.694, 1.907, 20.818], [8.678, 5.419, 23.324], [9.51, 8.257, 16.277], [8.677, 1.919, 23.323], [0.845, 7.164, 24.418], [7.563, 7.171, 23.028], [6.086, 0.172, 24.411], [4.795, 8.921, 24.775], [0.155, 10.036, 16.854], [0.846, 3.663, 24.418], [2.307, 0.164, 23.018], [4.835, 3.667, 22.823], [6.102, 8.709, 20.195], [0.717, 6.391, 18.686], [3.477, 7.363, 19.18], [6.087, 3.67, 24.411], [8.782, 5.931, 16.955], [1.834, 8.926, 16.988], [7.235, 5.421, 24.84], [3.448, 5.584, 21.182], [2.309, 3.667, 23.021], [10.05, 8.92, 24.795], [3.577, 8.791, 17.767], [6.185, 2.271, 21.026], [1.996, 1.913, 24.835], [3.772, 10.334, 19.016], [6.087, 7.171, 24.408], [6.036, 5.529, 20.889], [1.181, 8.588, 20.752], [4.915, 7.166, 20.709], [10.306, 4.877, 17.978], [6.917, 0.501, 19.498], [3.426, 1.916, 23.304], [7.237, 1.923, 24.846], [7.559, 0.173, 23.029], [4.99, 3.859, 20.75], [7.234, 8.922, 24.841], [3.425, 5.418, 23.303], [4.984, 0.146, 20.635], [2.306, 7.166, 23.016], [8.677, 8.922, 23.322], [8.818, 9.124, 21.155], [9.203, 4.044, 19.614], [5.544, 5.996, 17.768], [4.834, 0.169, 22.822], [10.054, 1.913, 24.792], [10.085, 0.16, 22.836], [7.88, 9.279, 19.414], [7.74, 2.42, 19.778], [8.922, 1.308, 11.542], [4.005, 1.847, 17.545], [1.245, 0.958, 17.696], [8.096, 2.672, 15.603], [7.313, 3.427, 13.752], [0.713, 4.416, 16.306], [10.396, 0.892, 11.316], [4.9, 1.807, 15.199], [0.44, 0.526, 14.903], [8.597, 0.27, 16.394], [2.619, 0.655, 13.657], [0.677, 5.264, 13.782], [6.454, 1.447, 17.073], [8.667, 2.182, 17.95], [0.635, 1.608, 12.52], [9.805, 9.922, 18.849], [5.35, 4.571, 18.061], [8.039, 1.633, 16.678], [5.385, 3.717, 16.705], [1.302, 1.327, 13.957], [4.076, 4.188, 18.862], [8.338, 7.375, 16.677], [3.041, 4.798, 15.106], [4.751, 0.758, 13.364], [1.531, 2.775, 14.438], [5.123, 2.164, 16.621]]}, "structure_after_r2SCAN": {"cell_angstrom": [10.5, 10.5, 30.0], "elements": "Si O O O O O Si O O O O O Si Si O Si O O O Si O O O Si O Si Si Si O O Si Si O Si Si Si O O O Si Si O Si O O Si O O O O O Si O Si O O O O Si O Si O Si O O O O O O O O O O O O O O O Hf Hf O O O O O Hf Hf Hf Hf O O O O O O O Hf O Hf Hf O Hf O Hf Hf O O O O O Hf O O O O O O Hf O O O Hf O O Hf Hf O Hf O O Hf O Hf Hf O Hf O O O O O O Hf Hf O O O O Dy O P O O O O O O O O O P P O P O P O Dy O P", "tags": "11011111001111111000010010000111011000100000100000101010101000101110011111122212122121211121221121222221222111211212211212111112221221221112221111111111111111111111111111", "positions_angstrom": [[10.428, 4.774, 12.342], [3.713, 5.304, 12.635], [5.498, 1.942, 7.724], [4.896, 9.396, 11.457], [7.022, 1.175, 13.142], [3.356, 8.574, 9.458], [2.628, 7.133, 9.233], [4.675, 7.018, 14.566], [8.62, 5.064, 6.624], [3.021, 6.167, 7.93], [5.847, 4.829, 14.123], [6.766, 4.55, 11.275], [4.518, 9.615, 9.848], [7.439, 0.923, 11.621], [0.412, 10.033, 11.084], [5.775, 8.109, 15.019], [6.932, 7.209, 11.467], [2.45, 4.68, 5.721], [6.457, 4.384, 7.953], [3.416, 8.642, 6.185], [3.221, 0.674, 7.364], [8.017, 5.897, 9.285], [1.993, 8.897, 6.981], [6.089, 3.212, 6.901], [7.285, 7.659, 15.524], [8.752, 9.887, 7.246], [2.376, 6.126, 6.415], [6.188, 8.374, 7.736], [5.011, 3.895, 5.898], [4.171, 0.739, 9.593], [2.972, 4.845, 11.295], [5.595, 3.314, 11.16], [9.232, 0.253, 5.946], [7.788, 5.86, 10.907], [1.545, 4.539, 14.822], [0.744, 7.982, 7.507], [3.233, 3.182, 7.716], [9.786, 8.64, 7.418], [1.065, 7.524, 9.023], [7.53, 5.58, 7.74], [8.826, 3.444, 6.525], [0.48, 1.343, 7.564], [0.002, 1.269, 6.004], [3.533, 9.895, 5.154], [2.952, 6.222, 10.471], [3.462, 3.5, 6.117], [7.404, 2.807, 6.054], [4.726, 8.61, 7.118], [8.807, 0.345, 8.565], [3.287, 2.171, 5.21], [6.114, 8.89, 13.549], [3.953, 1.818, 8.265], [1.366, 4.414, 11.436], [2.821, 0.724, 5.757], [4.14, 3.833, 10.5], [9.991, 2.781, 5.597], [6.606, 2.017, 10.658], [9.069, 2.975, 8.067], [6.379, 8.683, 11.924], [6.768, 6.92, 7.318], [9.789, 1.638, 8.624], [0.836, 6.633, 6.577], [4.395, 5.463, 14.111], [7.237, 9.408, 7.072], [5.114, 2.727, 12.558], [0.13, 1.859, 10.016], [9.393, 3.662, 12.822], [3.229, 7.18, 5.504], [1.272, 0.677, 5.243], [9.301, 5.798, 11.554], [7.366, 9.827, 11.338], [5.902, 8.931, 9.235], [1.336, 3.946, 18.913], [0.781, 5.663, 21.04], [7.781, 8.273, 17.896], [10.064, 5.879, 24.692], [2.007, 5.885, 24.731], [7.575, 4.137, 22.923], [2.446, 2.279, 18.837], [0.859, 0.63, 24.311], [9.106, 2.394, 21.087], [10.101, 4.129, 22.734], [2.008, 9.378, 24.731], [6.494, 4.322, 18.794], [4.808, 5.891, 24.672], [0.133, 10.577, 20.681], [3.439, 9.384, 23.196], [0.235, 3.796, 20.694], [1.763, 7.131, 20.22], [5.028, 9.14, 16.032], [4.81, 2.39, 24.674], [3.937, 9.446, 21.195], [10.101, 7.631, 22.735], [4.85, 7.636, 22.714], [1.134, 1.837, 20.408], [3.748, 2.327, 20.652], [8.692, 5.887, 23.219], [9.598, 8.568, 16.204], [8.691, 2.387, 23.218], [0.859, 7.632, 24.313], [7.577, 7.639, 22.923], [6.1, 0.639, 24.306], [4.808, 9.388, 24.67], [0.22, 10.359, 16.828], [0.86, 4.13, 24.313], [2.321, 0.631, 22.913], [4.849, 4.134, 22.718], [6.132, 9.13, 20.022], [0.823, 6.786, 18.522], [3.544, 7.787, 19.078], [6.101, 4.138, 24.306], [8.877, 6.254, 16.896], [1.925, 9.31, 16.945], [7.248, 5.889, 24.736], [3.483, 6.03, 21.066], [2.323, 4.134, 22.916], [10.064, 9.387, 24.69], [3.688, 9.162, 17.645], [6.239, 2.79, 20.928], [2.01, 2.38, 24.73], [3.911, 10.736, 18.843], [6.101, 7.638, 24.303], [6.075, 5.993, 20.781], [1.217, 9.012, 20.641], [4.953, 7.633, 20.624], [10.419, 5.235, 17.873], [6.994, 0.938, 19.484], [3.44, 2.383, 23.199], [7.251, 2.39, 24.741], [7.573, 0.64, 22.924], [5.017, 4.339, 20.631], [7.248, 9.39, 24.736], [3.439, 5.886, 23.198], [5.034, 0.573, 20.512], [2.32, 7.634, 22.911], [8.691, 9.389, 23.217], [8.83, 9.574, 21.058], [9.284, 4.461, 19.493], [5.518, 6.366, 17.513], [4.848, 0.637, 22.717], [10.068, 2.381, 24.687], [10.099, 0.627, 22.732], [7.933, 9.703, 19.305], [7.781, 2.886, 19.688], [9.011, 1.224, 11.577], [3.927, 2.224, 17.278], [1.257, 1.336, 17.627], [8.079, 2.791, 15.482], [7.331, 3.412, 13.598], [0.77, 4.621, 16.207], [10.491, 0.91, 11.287], [5.117, 2.097, 15.066], [0.462, 0.736, 14.858], [8.537, 0.489, 16.511], [2.704, 0.792, 13.694], [0.725, 5.364, 13.669], [6.428, 1.778, 17.105], [8.678, 2.565, 17.859], [0.751, 1.66, 12.451], [9.875, 10.294, 18.787], [5.388, 4.958, 17.9], [8.017, 1.888, 16.669], [5.451, 4.041, 16.584], [1.378, 1.476, 13.915], [4.122, 4.561, 18.711], [8.43, 7.695, 16.629], [3.112, 4.952, 15.023], [4.855, 0.734, 13.447], [1.602, 2.936, 14.338], [5.158, 2.502, 16.499]]}, "notes_on_the_results": {"known_limit": "Where our DFT code holds a lanthanide's 4f shell in the core, it uses pslibrary's PAW files with an added f projector. That projector was set by agreement with VASP, so a repeat in VASP isn't wholly independent. "}, "run_times": ["melt and quench of 2 cells with the learned potential PET-MAD, 64 runs (170 atoms): 3,767 to 6,128 s each on 4 vCPUs (AMD EPYC).", "r²SCAN relaxation in our DFT code, 128 runs (170 atoms): 126 to 942 s each on 16 vCPUs (AMD EPYC, Intel Xeon).", "HSE06 single point in our DFT code, 4 runs (170 atoms): 458 to 932 s each on 16 vCPUs (AMD EPYC, Intel Xeon)."]}